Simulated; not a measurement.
{"formula": "VMnB4", "space_group": "P6/mmm", "property": "magnetocrystalline anisotropy and orbital moments", "method": {"name": "r²SCAN with spin–orbit coupling, in the projected form, by second variation, summed by tetrahedra", "program": "dft", "known_error": "On 20 ferromagnetic metals in our tests, given their measured structures and orders, it had the measured easy direction for 16 and the anisotropy constant within a factor of two for 10, but another order can reverse its sign. r²SCAN has no unique form for spins that can tilt. On 60 random magnets with small cells, in the DFT code but with smearing, older PAW data and coarser k-meshes, the spin–orbit part in its multicollinear form, which we trust less, differed from the projected form's by a median of 21%, and had the other sign for 6. In the projected form, second variation came within 10% of self-consistent runs for 56 of the 58 of those that had both."}, "notes": ["The anisotropy is for 0 K, and includes the dipolar energy. We haven't tested the orbital moments against measurements.", "The remaining notes are on the crystal's structure and ground state.", "r²SCAN can give a metal moments that are too large, or that the real one lacks, and can choose the wrong order."], "structure": {"cell": {"a": 2.983, "c": 6.044}, "sites": [["V", "1a", 0, 0, 0], ["Mn", "1b", 0, 0, 0.5], ["B", "4h", "1/3", "2/3", 0.2501]], "relaxed_in": "r²SCAN", "starting_structure": "a calculated one from the Open Quantum Materials Database"}, "values": {"anisotropy_constant_MJ_per_m3": -0.6, "anisotropy_energy_meV_per_magnetic_atom": -0.17, "easy_plane_at_right_angles_to": "c", "direction_is_clear_of_the_k_point_error": true, "field_that_turns_it_out_of_the_plane_T": 2.7, "spin_magnetisation_T": 0.56, "orbital_moments_μB": {"spins along c": {"V": -0.006, "Mn": 0.007}, "spins along a": {"V": -0.002, "Mn": -0.002}}}, "ground_state": {"method": "r²SCAN", "program": "dft", "energy_above_hull_meV_per_atom": 24, "magnetic_order": "ferrimagnetic"}, "notes_on_the_results": {"notes": ["Spin–orbit coupling is added to the collinear state by second variation. In r²SCAN the spin moments within atomic spheres are V −0.37, Mn 2.62 μB. The magnetic atoms are taken to be those of Mn.", "The spins lie in the plane at right angles to c. Along c they cost 0.174 meV per magnetic atom more, so K = −0.60 MJ/m³, to within about 0.01 from the k-points and how they are summed.", "In meV per magnetic atom, the energy along a less that along c is made of −0.097 from spin–orbit coupling in second variation with smearing, +0.000 from removing the smearing and −0.076 from the dipolar fields between the atoms (without a sample's shape). Half the change in each element's spin–orbit energy is V +0.005, Mn −0.105, B +0.001. That splits what two elements cause together equally between them, and would add up to the first part if second order were exact.", "Orbital moments are means over a site's atoms, projected on orthogonalised (Löwdin) atomic orbitals, in second variation, and positive where parallel to the atom's spin.", "As a magnet it has no easy axis, and so no magnetic hardness.", "The dipolar part is summed over the spin density of the run without spin–orbit coupling. It leaves out each atom's field on itself, taking an atom to be all the points that lie nearest to it. With touching spheres as the atoms, it would be −0.077 meV per magnetic atom, in place of −0.076.", "In its projected form, r²SCAN sees the spin density only along the direction that is being tested, so a tilt of the spins away from that direction has no exchange field.", "The finest k-mesh has 7,056 points. The directions' energies are summed on it by tetrahedra, which have no smearing but converge more slowly with the k-mesh. The density, the spin and orbital moments and the elements' shares have a Gaussian smearing of 0.1 eV. The PAW data and the cutoff, of 528 eV, are the defaults of the DFT code."]}, "run_times": {"this_property": ["r²SCAN single point (6 atoms, 882 k-points, spin-polarised): 15 s on 4 vCPUs (Intel Xeon).", "NumPy and SciPy, dipolar sum over the spin density: 3 s on 4 vCPUs (Intel Xeon).", "r²SCAN single point with force-theorem magnetic anisotropy, continued from the converged state (6 atoms, 882 k-points, 7,056-point k-mesh for the non-self-consistent bands, spin-polarised): 1.8 min on 4 vCPUs (Intel Xeon).", "Together these used 8.4 vCPU-minutes."]}}